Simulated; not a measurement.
{"formula": "Na2PbNpBr8", "space_group": "P2/m", "property": "effective masses", "method": {"name": "r²SCAN+rVV10 without spin–orbit coupling or phonons, as the bare bands' conductivity masses, averaged over each edge's carriers at 300 K", "program": "The DFT code and BoltzTraP2 26.3.1", "known_error": "We have no test on magnets or on bands as narrow as its electrons', whose masses depend strongly on the functional, and whose real carriers often hop as small polarons."}, "notes": ["A carrier's mass is the harmonic mean over directions.", "The distance to the next band is the least at one k-point, among the states within 0.1 eV of the edge.", "The moments are held in their order, which a real crystal may have lost at 300 K. Another order, even of nearly the same energy, can halve or double a heavy mass.", "Values are capped at 50 mₑ. A heavier mass is only rough, and the interpolation's noise can make it far too light.", "In reality an actinide's 5f bands are much changed by spin–orbit coupling and by correlation, which are left out, so the figures for any edge that is made of them are only a rough guide.", "The remaining notes are on the crystal's structure and ground state.", "A partly filled 5f shell has several states in r²SCAN, and a calculation can end in one that is up to 0.1 eV per atom above the lowest, with another gap and another ranking of the magnetic orders.", "The ground state's moments on neptunium are the spins alone, without the orbital moments that spin–orbit coupling brings. The real moments on neptunium, and their order, may be quite different, or they may vanish.", "r²SCAN puts the filled 5f levels of neptunium too high and the empty ones too low, so the real gap may be much wider than r²SCAN's, as it was by 1.5 to 2 eV in our tests of three dioxides.", "r²SCAN+rVV10 can choose the wrong magnetic order, or give one to a crystal that really has none."], "caution": "Some of these results are doubtful; see the notes after them.", "values": {"electron_mass_mₑ": "over 50", "electron_masses_by_direction_mₑ": {"at 3° from c": "over 50", "along b": "over 50", "at 3° from the normal to the bc plane": "over 50"}, "electron_density_of_states_mass_mₑ": 21, "effective_density_of_conduction_states_at_300_K_per_cm3": 2.4e+21, "distance_to_the_next_conduction_band_of_its_spin_eV": 0.03, "hole_mass_mₑ": 0.87, "hole_masses_by_direction_mₑ": {"along [101]": 0.31, "along b": 5.4, "at 4° from [10−1]": "over 50"}, "hole_density_of_states_mass_mₑ": 3.2, "effective_density_of_valence_states_at_300_K_per_cm3": 1.4e+20, "distance_to_the_next_valence_band_of_its_spin_eV": 0.35}, "structure": {"cell": {"a": 6.511, "b": 8.746, "c": 6.987, "beta": 92.02}, "sites": [["Na", "2i", 0, 0.2427, 0], ["Pb", "1g", 0.5, 0, 0.5], ["Np", "1h", 0.5, 0.5, 0.5], ["Br", "2m", 0.2401, 0, 0.1535], ["Br", "2n", 0.2554, 0.5, 0.169], ["Br", "4o", 0.257, 0.2732, 0.6536]], "relaxed_in": "r²SCAN+rVV10", "starting_structure": "a calculated one from the Alexandria database"}, "ground_state": {"method": "r²SCAN+rVV10", "program": "dft", "energy_above_hull_meV_per_atom": 51, "magnetic_order": "antiferromagnetic", "kind_of_order_is_decided_in_this_method": false}, "notes_on_the_results": {"notes": ["Electrons: 100 mₑ at 3° from c, 730 along b and 1000 at 3° from the normal to the bc plane, with a harmonic mean of 240. Their density-of-states mass, with all bands and valleys, is 21.2 mₑ. At the edge's own wavevector, the next band of its spin lies 0.04 eV higher. Among the states within 0.1 eV of the edge, that vertical distance falls to about 0.03 eV.", "Holes: 0.31 mₑ along [101], 5.38 along b and 55 at 4° from [10−1], with a harmonic mean of 0.87. Their density-of-states mass, with all bands and valleys, is 3.20 mₑ. At the edge's own wavevector, the next band of its spin lies 0.52 eV lower. Among the states within 0.1 eV of the edge, that vertical distance falls to about 0.35 eV.", "The gap of these bands, 0.81 eV, is well under HSE06's, 1.71, so their edges may be other states than the real ones, or have other shapes.", "The magnetic cell is twice as large as the crystal's primitive cell. That folds the bands, so the next band can be the same one, brought from another wavevector.", "The remaining notes are on the crystal's structure and ground state.", "The magnetic order is undecided, since the lowest states are too close to rank with confidence."]}, "run_times": {"this_property": ["r²SCAN+rVV10 single point with band energies, 5 runs (24 atoms, 54 k-points, spin-polarised): from 4.0 min (bands at 24 k-points) to 8.0 min (bands at 320 k-points) on 16 vCPUs (Intel Xeon), summing to 34 min.", "BoltzTraP2, band interpolation and Boltzmann transport (24 atoms, 12 bands, 431 irreducible k-points): 3 s on 4 vCPUs (AMD EPYC).", "Together these used 9.0 vCPU-hours."]}}